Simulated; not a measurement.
{"formula": "Hf2ZrPt4Sb4", "space_group": "I-42m", "property": "point defect", "of": {"defect": "Se on Sb's site", "site": ["Sb", "4c", 0, 0.5, 0]}, "method": {"name": "HSE06 supercell at one k-point, with the atoms held where r²SCAN left them after a search in PBEsol, and corrected for its size", "program": "VASP 6.6.1, with our DFT code for the band gap and the permittivities, and pydefect 0.10.1 for the correction"}, "notes": ["Only the nearest neighbours are listed, so longer bonds may be left out.", "The remaining notes are on the crystal's structure and ground state.", "The gap in r²SCAN is typically 20 to 30% too narrow, by our tests.", "With spin–orbit coupling a gap in r²SCAN is usually too narrow, so it needn't be nearer the real one than the gap without."], "caution": "Some of these results are doubtful; see the notes after them.", "structure": {"cell": {"a": 6.371, "c": 12.482}, "sites": [["Hf", "4d", 0, 0.5, 0.25], ["Zr", "2a", 0, 0, 0], ["Pt", "8i", 0.2358, 0.2358, 0.1321], ["Sb", "4c", 0, 0.5, 0], ["Sb", "4e", 0, 0, 0.2662]], "relaxed_in": "r²SCAN", "starting_structure": "a calculated one from the Open Quantum Materials Database"}, "values": {"host_band_gap_eV": 1.47, "stable_charges": [1, 0], "further_charges_may_be_stable": true, "transition_levels": [{"charges": "+1/0", "above_valence_band_eV": null, "below_conduction_band_eV": null}]}, "ground_state": {"method": "r²SCAN", "program": "our DFT code", "energy_above_hull_meV_per_atom": 0, "magnetic_order": "none"}, "notes_on_the_results": {"notes": ["Charges from +1 to −3 were calculated, in a supercell of 55 atoms whose images lie 11.8 Å apart. There, at one mean-value k-point, away from Γ, VASP relaxed 20 defect structures with PBEsol, and then, with r²SCAN, the best at each charge that the defect held. A relaxation stops, often at its first step in the second functional, once it is predicted to gain under 4 meV more in the first or 8 meV in the second, and that gain is counted. One that runs out of steps may have up to 50 meV left. The size correction (after Kumagai and Oba) uses a static permittivity of 17.8 to 18.4 by axis. Of two sites it is on the one that is lowest at a charge of +1, by 0.36 eV in PBEsol. Its other charges were started only there, and on another site its levels may differ.", "VASP then ran HSE06 on two of the defect's structures and on the perfect cell, with the atoms held. Those are the states that were stable in r²SCAN or might become so, and the hybrid hasn't tested any other charge. The valence-band top is the perfect cell's highest level, moved by r²SCAN's step from its k-point to the true top, and the gap of 1.5 eV is HSE06's by our DFT code. These values leave out spin–orbit coupling, which narrows the ground state's gap by 0.15 eV.", "A carrier is widely spread in the hybrid. In so small a cell its exchange with itself and the size correction then make its level too deep, so that isn't settled.", "As the Fermi level rises through the gap, the defect's charge goes from +1 to 0. (+1/0) isn't settled, and came out 1.22 eV above the valence-band top and 0.25 eV below the conduction-band bottom. No negative state was found to be stable in the gap.", "Counting from the valence-band top, the study from r²SCAN's energies, in the same gap, has (+1/0) at 1.19 eV.", "At a charge of +1, it has 4 Pt at 2.80 Å, 2 Hf at 3.10 Å and 2 Zr at 3.19 Å, where Sb had 4 Pt at 2.79 Å, 2 Hf at 3.12 Å and 2 Zr at 3.19 Å. At a charge of 0, with one unpaired electron, it has 4 Pt at 2.80 to 2.83 Å, 2 Hf at 3.09 to 3.13 Å and 2 Zr at 3.18 to 3.20 Å, where Sb had 4 Pt at 2.79 Å, 2 Hf at 3.12 Å and 2 Zr at 3.19 Å.", "At a charge of 0 a carrier has a wide orbital, which in so small a cell gains up to 0.10 eV too much by exchange with itself, so it may be bound that much less.", "This method has missed carriers that trap themselves on low-spin Co in its oxides, so it may miss one on Pt here, and a level near a band edge may in truth be deeper. At a charge of −1 the extra electrons spread widely from each of the search's usual starting structures that settled in PBEsol, whose conduction band lies too low. So four distorted starting structures were relaxed again at a k-point where that band lies 0.22 eV higher. None gave a settled structure with those electrons localised in the gap. A DX centre isn't ruled out."], "on_the_method": {"known_error": "Twenty donors' levels were 0.13 eV from measured ones on average, but the eight deeper than 0.1 eV were 0.3 off and the worst 1.2."}}, "run_times": {"this_property": ["Our DFT code, r²SCAN single point (11 atoms, 36 k-points): 18 s on 4 vCPUs (Intel Xeon).", "Our DFT code, HSE06 single point with band energies (11 atoms, 75 k-points, bands at 5 k-points): 4.5 min on 16 vCPUs (Intel Xeon).", "Our DFT code, r²SCAN single point with band energies (11 atoms, 75 k-points, bands at 4 k-points): 11 s on 4 vCPUs (Intel Xeon).", "Our DFT code, r²SCAN DFPT Γ-point phonons, permittivity and Born charges with their ground state (11 atoms, 75 k-points, further k-points of its own for the field's response): 86 s on 16 vCPUs (AMD EPYC).", "pydefect, finite-size charge corrections, 23 runs: 1 to 3 s each on 4 vCPUs (AMD EPYC), summing to 46 s.", "Its runs, timed or not, include those on the perfect crystal, and the semilocal search for the defect's structures."]}}